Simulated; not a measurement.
{"film": "amorphous In–Ga–Mg oxide (In:Ga:Mg = 1:1:1)", "defect": "one H in an oxygen vacancy", "series": "Single H atoms in oxygen vacancies in amorphous In–Ga–Mg oxide (In:Ga:Mg = 1:1:1), from site to site", "method": "Plane-wave PAW DFT in our DFT code, at the one k-point (¼, ¼, ¼) and at the film's own fixed lattice. r²SCAN found the structures, with the middle of a smooth cutoff at 330 eV in the searches and then at 540 eV. HSE06, DD-PBE0 and HISS are single points at those structures, at 510 eV. DD-PBE0 has 1/ε∞ = 0.3 of exact exchange, by the film's calculated ε∞, and HISS is a double range-separated hybrid. An even number of electrons was relaxed without spin, and then tested for a lower magnetic state in r²SCAN, but in the hybrids only at saddles with a narrow gap. \"HSE06, relaxed\" is no single point, but has each structure converged again in HSE06. At each charge DFT relaxed starting structures about the site, and for a full shell that stayed there a learned potential proposed more. The lowest form at the site was taken, which needn't be the lowest in the cell. Where hops were searched, it then settled, step by step, into any lower minimum that it reaches with its electrons kept, either over less than 0.2 eV or, if that minimum is no hop away, by a way no higher than its lowest hop. Values are for the settled form unless they say otherwise. Only forms with the H on metal were searched, and a hydroxyl beside trapped electrons may lie lower, as one did by 1.1 eV in r²SCAN in a cell of amorphous SnO₂. Further electrons count as the defect's if a metal within 4.2 Å of the H has a good share of them, so their trap may be a new bond beside it. Some starts at −1 moved metals, an O or the H by 1 to 3 Å to make room for one, and how fast such a form arises is unknown. The learned potential followed up only the first round of those starts, and only where that gave a new or lower form. A formation energy has the Fermi level at the conduction edge, counts O from ½O₂ and H from ½H₂ at rest, and has Kumagai and Oba's correction for a charge's images. A level (q/q′) is the Fermi level at which those charges tie. Levels are counted from the same method's conduction edge in the perfect cell, with its atoms at rest, so a negative one is in the gap and a positive one in the band. That edge is at Γ, from a 2×2×2 mesh. Electrons that spread over more than a quarter of the atoms are the band's, and give no value. Atoms' shares and charges, lengths and harmonic wavenumbers are r²SCAN's. A free energy adds the ideal gas and three modes for each atom that comes or goes, and no other change in the film's vibrations or edges. To see whether the glass itself had relaxed, each full shell's form was undone, with any missing O put back in the best of up to 25 holes. A form one hop away wasn't, and may include such a gain. It's the end of one of the lowest few hops, and others may end lower. A metal counts as bonded to O and to H within 2.65 and 2.45 Å for In, 2.35 and 2.2 Å for Ga and 2.65 and 2.45 Å for Mg. A bond to O is broken or made if it passes that by 0.15 Å on both sides. Coordinates are in Å from the O, the vacant site, the H or the middle of two H.", "film's_making": "The film is modelled by 6 cubic and periodic cells of 154 atoms, with no surface and no hydrogen of their own. They're fully oxidised (In at +3, Ga at +3, Mg at +2), so no cation dopes them, and they have no carriers. A learned potential cooled each from a melt, at 30 K/ps from 1,900 to 700 K, at no pressure. Its cations began mixed at random, and cells so small can't show whether they would separate. r²SCAN relaxed the cells to zero pressure, though a cube keeps a shear stress, mostly of 1 to 2 GPa, and aged them: it put a vacancy (neutral, and +2) or a proton at each O, or a hydride beside each metal atom, relaxed, undid that and relaxed again, and kept forms that were over 0.04 eV lower with no O–O or metal–metal bond. A wider search can still find lower ones. A sputtered or ALD film isn't made so, and its structure may differ.", "known_errors": "A random sample of defects was repeated, across some tens of amorphous oxides of In or Sn with various other cations. At the same structures, 34 r²SCAN levels differed in VASP by 0.03 eV, and 70 formation energies by 0.05 (root mean squares; 2 and 4% of the gap). From each method's conduction edge, 136 levels lay on average 0.53 eV higher in r²SCAN than in the RPA with G₀W₀'s edge, and 0.38 higher in HSE06 (20 and 14% of G₀W₀'s gap). DD-PBE0's and HISS's differed from the RPA's by 2 and 4% of it (root mean squares), though their gaps are 19 and 23% wider. None of those was a one-electron level, or that of a hydroxyl's own search. The following tests are of the same methods in amorphous In–Ga–Zn oxides, and not in this film. At 34 sites r²SCAN's search was repeated with twice the effort and another seed. Of their 60 forms, 49 kept their energy within 0.05 eV. Seven came out lower, by up to 0.4 eV (about 30% of r²SCAN's gap), and four higher, by up to 0.75. Forms in five compositions were relaxed again in cells eight times as large, in r²SCAN at the lower cutoff and with no new search. Some bare vacancies then gave their electrons to the band, and fell by 0.4 to 1.5 eV (30% of r²SCAN's gap or more), so the small cell can hold forms that a film wouldn't. They were all three neutral ones whose filled level lay within 0.3 eV of the conduction edge, three of 13 from there to 0.7, and seven of nine at +1 within 0.6, but none of 13 deeper forms. With electrons kept at the defect, 39 levels moved by 0.05 eV (root mean square; 4% of that gap), and 81 formation energies by 0.06, but 20 others, in which more than five atoms move over 0.5 Å, by 0.18 (15%). Those tests were made before starts that rearrange the film were added at −1. With about twice the starts, that form's energy then stayed within 0.05 eV at 11 of 16 sites, fell at two, by up to 0.7 eV (about half of r²SCAN's gap), and rose at three, by up to 0.5. In cells eight times as large, 20 forms with two electrons trapped beside one H were relaxed again too. Five of the nine whose filled level lay over r²SCAN's conduction edge or within 0.3 eV of it gave them to the band, but none of 11 deeper ones. With their electrons kept, their levels moved by 0.05 eV (root mean square; 3% of r²SCAN's gap).", "lab_check": "Nothing that this method gives for defects in this film has been checked against measurements. Against six measured amorphous oxides with Sn or Mg, HSE06's gaps were on average 31% too narrow, and HISS's and DD-PBE0's 12 and 15% off (root mean squares). What follows is of the same method in oxides of In, Ga and Zn alone. We found no measured thermodynamic level or formation energy of this defect in an amorphous film, so those and their trends with composition are unchecked. In crystalline ZnO, r²SCAN makes H on an O site a shallow donor, as is observed. Five of hydrogen's harmonic wavenumbers in crystalline ZnO and In₂O₃ were 5.3% from measured ones in r²SCAN (root mean square, with the stretches' anharmonicity taken out), which just misses our bar of 5%. This defect's two were 8% low and 5% high. HSE06's gap of amorphous InGaZnO₄ is 21% under measured ones, and DD-PBE0's and HISS's are 8 to 9% over.", "cell": {"atoms": "In22 Ga22 Mg22 O88", "side_Å": 12.51, "film's_density_g/cm³": 5.2}, "site": "cell 5, site 130 (In2GaMg), an O that was chosen at random, apart from its cell's others", "that_O_in_the_perfect_film": {"its_metals_(and_how_many_O_each_has)": "Mg at 2.03 Å (6 O), In at 2.07 Å (5 O), Ga at 2.09 Å (5 O), In at 2.19 Å (6 O)", "Bader_charge_e": -1.39, "electron's_potential_energy_over_the_mean_at_O_eV": 0.24, "atoms_within_3.5_Å_xyz": "O 0.00 0.00 0.00; Mg -0.48 1.96 -0.15; In 0.65 0.21 1.95; Ga 0.32 0.30 -2.05; In 0.23 -2.18 -0.14; O -1.47 0.89 -1.78; O 1.15 -1.38 -1.90; O -0.25 -1.86 1.98; O 0.99 2.03 -1.66; O 0.56 2.31 1.53; In -2.86 -0.03 -0.39; O -2.19 -2.05 -0.25; O -2.62 1.61 0.90; O 3.43 -0.04 -0.46; O 2.43 -0.72 2.37"}, "cell's_gap_eV": {"r²SCAN": 1.87, "HSE06": 2.89, "DD-PBE0": 4.07, "HISS": 3.83, "HSE06, relaxed": 2.95}, "calculated_static_permittivity_in_the_correction": 12.0, "charges": [{"charge": "+1", "starting_structures": "24", "hydrogen_is": "H on metal", "hydrogen": [{"nearest_O_Å": 2.423, "its_metals": "In at 1.82 Å (4 O), Mg at 2.04 Å (5 O), In at 2.45 Å (5 O)", "Bader_charge_e": -0.54}], "from_the_chosen_site_Å": 0.2, "film's_change": {"furthest_move": "Mg by 0.90 Å", "move_over_0.5_Å": "1 Mg and 2 O", "bonds_broken": "2 Mg–O", "bonds_made": "2 Mg–O"}, "atoms_within_3.5_Å_xyz": "H 0.00 0.00 0.00; In 0.60 0.13 1.72; Mg -0.55 1.94 -0.29; Ga 0.31 0.26 -2.29; O -1.44 0.73 -1.81; In 0.20 -2.42 -0.29; O 1.02 -1.39 -1.93; O -0.27 -1.95 1.72; O 0.56 2.24 1.35; O 0.98 1.90 -1.73; O -2.18 -2.07 -0.41; In -3.00 -0.09 -0.51; O -2.52 1.57 0.69; O 2.36 -0.87 1.95", "H's_wavenumbers_cm⁻¹": [1547, 1009, 578], "formation_energy_eV": {"r²SCAN": 3.31, "HSE06": 3.24, "DD-PBE0": 3.76, "HISS": 3.8, "HSE06, relaxed": 3.28}, "of_which_the_images'_correction_in_r²SCAN_eV": 0.11, "to_add_for_a_free_energy_eV": {"for its H, against 0.05 bar of H₂": {"100 °C": 0.31}, "note": "Those two gases can't be in equilibrium together. In H₂, water sets a far lower potential for O, which wasn't calculated."}}, {"charge": "0", "starting_structures": "10, of which 6 gave electrons to the conduction band", "hydrogen_is": "H on metal", "hydrogen": [{"nearest_O_Å": 2.538, "its_metals": "In at 1.81 Å (4 O), Mg at 2.00 Å (5 O)", "Bader_charge_e": -0.53}], "trapped_electrons": {"of_the_highest_filled_level": "In with 4 O has 21% (and gains 0.38 e), In with 4 O has 12% (and gains 0.21 e)", "closest_of_those_metals": "In–In at 3.04 Å, against 3.22 in the perfect film"}, "from_the_chosen_site_Å": 0.27, "film's_change": {"furthest_move": "In by 1.64 Å", "move_over_0.5_Å": "1 In, 1 Mg and 4 O", "bonds_broken": "4 In–O and 3 Mg–O", "bonds_made": "2 In–O and 3 Mg–O"}, "trapped_electrons'_Kohn–Sham_level_eV": {"r²SCAN": -0.1, "HSE06": -0.54, "DD-PBE0": -1.52, "HISS": -0.95}, "formation_energy_eV": {"r²SCAN": 4.11, "HSE06": 3.94, "DD-PBE0": 4.01, "HISS": 4.26}}, {"charge": "−1", "starting_structures": "81, of which 46 gave electrons to the conduction band, 3 trapped their charge elsewhere in the film and 4 went to another place or bonding", "hydrogen_is": "H on metal", "hydrogen": [{"nearest_O_Å": 2.581, "its_metals": "In at 1.80 Å (4 O), Mg at 2.06 Å (4 O)", "Bader_charge_e": -0.52}], "trapped_electrons": {"of_the_highest_filled_level": "In with 3 O has 23% (and gains 0.79 e), In with 4 O has 14% (and gains 0.41 e)", "closest_of_those_metals": "In–In at 2.75 Å, against 3.22 in the perfect film"}, "from_the_chosen_site_Å": 0.29, "film's_change": {"furthest_move": "In by 1.77 Å", "move_over_0.5_Å": "2 In, 4 O and 1 Mg", "bonds_broken": "5 In–O and 1 Mg–O", "bonds_made": "2 In–O, 1 Ga–O and 2 Mg–O"}, "atoms_within_3.5_Å_xyz": "H 0.00 0.00 0.00; In 0.54 0.28 1.69; Mg -0.61 1.90 -0.51; In 0.03 -2.43 -0.50; Ga 0.20 0.29 -2.53; O -1.49 0.74 -1.97; O 0.38 2.36 1.19; O 0.92 -1.36 -2.11; O 0.87 1.96 -1.92; O -0.39 -1.47 2.54; O 3.16 -0.01 -0.71; O 2.32 -0.61 2.23", "H's_wavenumbers_cm⁻¹": [1582, 897, 508], "trapped_electrons'_Kohn–Sham_level_eV": {"r²SCAN": -0.7, "HSE06": -1.34, "DD-PBE0": -2.38, "HISS": -1.88, "HSE06, relaxed": -1.41}, "formation_energy_eV": {"r²SCAN": 3.92, "HSE06": 3.47, "DD-PBE0": 3.02, "HISS": 3.39, "HSE06, relaxed": 3.41}, "of_which_the_images'_correction_in_r²SCAN_eV": 0.09, "to_add_for_a_free_energy_eV": {"note": "Those two gases can't be in equilibrium together. In H₂, water sets a far lower potential for O, which wasn't calculated."}}], "level_(+1/−1)_from_the_conduction_edge_eV": {"r²SCAN": 0.31, "HSE06": 0.11, "DD-PBE0": -0.37, "HISS": -0.2, "HSE06, relaxed": 0.07}, "stable_charge_at_the_conduction_edge,_before_any_hop": {"r²SCAN": "+1", "HSE06": "+1", "DD-PBE0": "−1", "HISS": "−1", "HSE06, relaxed": "+1"}, "those_methods_agree_on_it": false, "formation_energy_of_this_site's_vacancy_with_no_H,_before_any_settling_elsewhere,_by_charge_eV": {"+2": {"r²SCAN": 3.54, "HSE06": 3.79, "DD-PBE0": 4.87, "HISS": 4.84, "HSE06, relaxed": 3.86}, "0": {"r²SCAN": 3.56, "HSE06": 3.34, "DD-PBE0": 3.45, "HISS": 3.8, "HSE06, relaxed": 3.33}}, "energy_of_filling_it_from_H₂,_for_each_H,_with_electrons_at_the_conduction_edge_eV": {"from charge 0 to +1": {"r²SCAN": -0.25, "HSE06": -0.09, "DD-PBE0": 0.31, "HISS": 0.0, "HSE06, relaxed": -0.05}, "from charge +2 to +1": {"r²SCAN": -0.23, "HSE06": -0.55, "DD-PBE0": -1.12, "HISS": -1.04, "HSE06, relaxed": -0.58}}, "notes": ["At charge 0, in r²SCAN and HSE06, the highest filled level lies over the conduction edge or within 0.6 eV of it, so in a larger cell the band may take its electrons.", "At charge 0, relaxing in HSE06 led to another structure, with a move of 0.8 Å, so that has no value.", "At charge −1, the film doesn't go back once the defect is undone, but in r²SCAN stays 0.51 eV over where it began."], "note_on_the_runs": "A run of rough relaxations has up to four, with the time of all and the steps of the longest.", "run_times": ["rough r²SCAN relaxations of a search, in our DFT code, 48 runs (154 atoms): 63 to 2,380 s each on 4 vCPUs (AMD EPYC, Intel Xeon).", "relaxations with a learned potential, and not DFT, 2 runs (154 atoms): 7 to 11 s each on one shared H100.", "r²SCAN relaxation and single point, in our DFT code, 6 runs (154 atoms): 159 to 346 s each on 8 vCPUs (AMD EPYC, Intel Xeon).", "single points in HSE06, DD-PBE0, HISS, with the search for lower states, in our DFT code, 4 runs (154 atoms): 46 to 133 s each on one H100.", "HSE06 relaxation and single point, in our DFT code, 4 runs (154 atoms): 20 to 55 s each on one H100.", "r²SCAN force constants by finite differences, in our DFT code, 3 runs (154 atoms): 162 to 248 s each on 8 vCPUs (AMD EPYC, Intel Xeon).", "the molecule O₂ in each method, in our DFT code (2 atoms): 476 s on 8 vCPUs (Intel Xeon).", "the molecule H₂ in each method, in our DFT code (2 atoms): 104 s on 8 vCPUs (AMD EPYC).", "single points in r²SCAN, HSE06, DD-PBE0, HISS, with the search for lower states, in our DFT code (154 atoms): 167 s on one H100.", "single points in HSE06, with the search for lower states, in our DFT code (154 atoms): 32 s on one H100."]}